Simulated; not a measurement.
{"formula": "K2Y2PaSe6", "space_group": "C2/m", "property": "magnetic ordering temperature, exchange couplings and magnons", "method": {"name": "r²SCAN+rVV10 fit to collinear orders' energies, with a classical Monte Carlo", "program": "The DFT code and UppASD 6.0.2", "known_error": "Our tests had too few crystals with such spins to give its error."}, "notes": ["These values belong to the calculated collinear order, which may well not be the real one, and another order would have others.", "The couplings are from the energies of collinear orders, with the relaxed crystal held. 10 runs were made, in cells of up to 22 atoms. The k-meshes have 30 to 32 points.", "The Curie–Weiss temperature is much rougher than an ordering temperature, and can have the wrong sign where couplings compete.", "With the same couplings, quantum spins S would have mean-field and Curie–Weiss temperatures (S + 1)/S times as large as these classical ones.", "The remaining notes are on the crystal's structure and ground state.", "Few compounds of Pa have been made, so a missing competing phase is likelier than usual.", "A partly filled 5f shell has several states in r²SCAN, and a calculation can end in one that is up to 0.1 eV per atom above the lowest, with another gap and another ranking of the magnetic orders.", "r²SCAN puts the filled 5f levels of protactinium too high and the empty ones too low, so the real gap may be much wider than r²SCAN's.", "With spin–orbit coupling a gap in r²SCAN+rVV10 is usually too narrow, so it needn't be nearer the real one than the gap without.", "r²SCAN+rVV10 can choose the wrong magnetic order, or give one to a crystal that really has none."], "caution": "The crystal's structure or ground state is in some doubt; see the notes after the results.", "values": {"curie_temperature_K": null}, "structure": {"cell": {"a": 7.205, "b": 12.474, "c": 8.041, "beta": 107.48}, "sites": [["K", "4g", 0, 0.1675, 0], ["Y", "4h", 0, 0.3335, 0.5], ["Pa", "2c", 0, 0, 0.5], ["Se", "4i", 0.2637, 0, 0.2948], ["Se", "8j", 0.2348, 0.1664, 0.7053]], "relaxed_in": "r²SCAN+rVV10", "starting_structure": "a calculated one from the Alexandria database"}, "ground_state": {"method": "r²SCAN+rVV10", "program": "dft", "energy_above_hull_meV_per_atom": 14, "magnetic_order": "ferromagnetic", "kind_of_order_is_decided_in_this_method": false}, "notes_on_the_results": {"notes": ["Because of the f moments of Pa, none of the figures below is given as a value.", "They are fitted to E = −Σ J e·e over pairs of unit vectors, so a positive J favours parallel spins. There are 4 couplings, out to 9.0 Å, which take in those of longer bonds. Of the couplings, 1 is too small to tell from none, and taken as none. The fit misses the energies by 0.00 meV per spin, where those energies span 2.0 meV per spin. The spins are Pa 1.0 μB, by the orders' net moments. Spin–orbit coupling is left out, and the functional describes the f moments of Pa badly, so what follows may be far from the truth.", "The chief couplings in meV, each with the first atom's number of such neighbours: Pa–Pa +0.49 (4 at 7.20 Å), +0.43 (2 at 7.20 Å), +0.02 (2 at 8.04 Å).", "All of one atom's couplings add up to: Pa +2.86 meV.", "In the model this order is stable against every small turn, so no spiral, canting or other order lies lower.", "In a classical Monte Carlo (UppASD) it orders at 6.4 K, against 11 K in mean field. The Curie–Weiss temperature is +11 K for these classical spins.", "Magnons, by UppASD's linear spin-wave theory without anisotropy: their band is 8.6 meV wide, and the stiffness D of ħω = Dq² is 22 meV Å², the geometric mean of three principal values that run from 2.0 to 76. That is an exchange stiffness A of 0.03 pJ/m.", "The remaining notes are on the crystal's structure and ground state.", "The ground state's moments on protactinium are the spins alone, without the orbital moments that spin–orbit coupling brings. The real moments on protactinium, and their order, may be quite different, or they may vanish.", "The magnetic order is undecided, since the lowest states are too close to rank with confidence."]}, "run_times": {"this_property": ["r²SCAN+rVV10 single point, 10 runs (22 atoms, spin-polarised): from 9 s to 48 s (both of those: 32 k-points) on 16 vCPUs, summing to 4.5 min.", "UppASD, classical Heisenberg Monte Carlo temperature scan with the model's ground state and spin waves (1 spin and 4 couplings per cell, supercells of some thousands of spins): 23 s on 16 vCPUs (AMD EPYC).", "Together these used 78 vCPU-minutes."]}}